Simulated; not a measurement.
{"formula": "La5GeSi2", "space_group": "I4/mcm", "property": "plasma frequency and Fermi velocity", "method": {"name": "r²SCAN", "program": "The DFT code and BoltzTraP2 26.3.1", "known_error": "In our tests on 28 metals, its plasma frequencies missed the measured ones by 13% in the median and were mostly too high, most of all in the magnets Fe and FeSn, at 1.7 and 2.6 times the measured."}, "notes": ["BoltzTraP2 interpolated the bands from 301 irreducible k-points. The sums over the Fermi surface are at 300 K, without spin–orbit coupling. The plasma frequency is Drude's, unscreened. All electrons are taken to have one mean free path λ, which isn't calculated. Correlations that make electrons heavier are left out.", "These are the figures of the magnetic order that is given, and can change much with that order.", "The remaining notes are on the crystal's structure and ground state.", "r²SCAN can give a metal moments that are too large, or that the real one lacks, and can choose the wrong order."], "structure": {"cell": {"a": 8.045, "c": 14.108}, "sites": [["La", "4c", 0, 0, 0], ["La", "16l", 0.1784, 0.6784, 0.1463], ["Ge", "4a", 0, 0, 0.25], ["Si", "8h", 0.3885, 0.8885, 0]], "relaxed_in": "r²SCAN", "starting_structure": "a calculated one from the Alexandria database"}, "values": {"plasma_frequency_eV": 1.87, "rms_fermi_velocity_1e5_m_per_s": 2.51, "resistivity_times_mean_free_path_1e-16_ohm_m2": 38.0, "lowest_plasma_frequency_eV": 1.63, "highest_plasma_frequency_eV": 1.98, "resistivity_times_mean_free_path_along_best_axis_1e-16_ohm_m2": 33.4, "resistivity_times_mean_free_path_along_worst_axis_1e-16_ohm_m2": 52.7, "spin_polarisation_of_current_percent": 22}, "ground_state": {"method": "r²SCAN", "program": "dft", "energy_above_hull_meV_per_atom": 3, "magnetic_order": "ferromagnetic"}, "notes_on_the_results": {"notes": ["The plasma frequency is 1.98 eV in the ab plane and 1.63 along c, with a root mean square of 1.87.", "The resistivity times λ is 33.4 × 10⁻¹⁶ Ω m² in the ab plane and 52.7 along c, with a harmonic mean of 38.0.", "The mean plasma frequency is 1.46 eV for the majority spin and 1.17 eV for the minority spin, which add in squares. In these sums the two spins have 0.45 and 0.15 states per eV and atom, with root-mean-square velocities of 2.27 and 3.11 × 10⁵ m/s. With one relaxation time, the current's spin polarisation is 22%, in favour of the majority spin."]}, "run_times": {"this_property": ["r²SCAN single point with band energies, 7 runs (16 atoms, 200 k-points, spin-polarised): from 33 s (bands at 50 k-points) to 3.2 min (bands at 320 k-points) on 16 vCPUs (AMD EPYC), summing to 13 min.", "BoltzTraP2, band interpolation and Boltzmann transport, 4 runs (16 atoms): from 3 s (19 bands, 27 irreducible k-points) to 6 s (23 bands, 301 irreducible k-points) on 4 vCPUs (AMD EPYC), summing to 16 s.", "Together these used 3.4 vCPU-hours."]}}